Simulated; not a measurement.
{"formula": "Ni2GeO4", "space_group": "Fd-3m", "property": "surface energy and band edges", "of": {"face": "(1 0 0)", "termination": "half a plane of Ni2O4, with Ge at 1.03 Å beneath it as cut"}, "method": {"name": "r²SCAN+U (U = 2.4 eV on Ni) on a slab, with HSE06 for the band edges that are marked so", "program": "dft", "known_error": "Magnets with a gap are untested, and on ten faces of other crystals ionisation energies were on average 0.8 eV too low in r²SCAN and 0.4 eV off in HSE06, and up to 1.7 and 1.1 too low. No slab in those tests had a U."}, "notes": ["The slab was started in the crystal's magnetic order, and no other was tried at the face.", "The band edges are the crystal's own, and leave out the face's states in the gap.", "The moments are sizes, for each element's outermost atoms, however deep those lie. Each is within a sphere whose radius is about 0.4 of its atom's shortest bond, so a change in that bond at the face changes the value by that alone.", "The cut leaves half of one plane on each side, and a face that ends in a whole plane can have very different values.", "The cut breaks 29.5 Ni–O (2.06 Å) bonds per nm², for the two new faces together.", "With a U, the d or f electrons at a face may have several states, and no other was sought.", "The slab is bare and stoichiometric. A learned potential (PET-OMat) chose its cut and starting positions, from which r²SCAN+U relaxed it, with its middle held. A reconstruction may have been missed.", "The remaining notes are on the crystal's structure and ground state.", "In our tests on oxides of divalent Mn or Ni, the gap in r²SCAN with a U was mostly too narrow, by up to 1.8 eV.", "r²SCAN+U can choose the wrong magnetic order, or give one to a crystal that really has none."], "caution": "The crystal's structure or ground state is in some doubt; see the notes after the results.", "values": {"surface_energy_J_per_m2": 1.66, "ionisation_energy_eV": 7.51, "electron_affinity_eV": 4.69, "ionisation_energy_hse06_eV": 8.25, "electron_affinity_hse06_eV": 4.34, "gap_at_face_eV": 2.27, "filled_surface_states_above_valence_top_eV": 0.55, "tensile_surface_stress_averaged_over_directions_N_per_m": -0.5, "outer_atoms_move_out_from_slab_middle_A": {"Ni": -0.14, "O": 0.09}, "moment_within_spheres_of_topmost_atoms_μB": {"Ni": 1.53}, "their_moment_within_spheres_in_the_crystal_μB": {"Ni": 1.7}}, "structure": {"origin_choice": 2, "cell": {"a": 8.239}, "sites": [["Ni", "16c", 0, 0, 0], ["Ge", "8b", 0.375, 0.375, 0.375], ["O", "32e", 0.2503, 0.2503, 0.2503]], "relaxed_in": "r²SCAN+U (U = 2.4 eV on Ni)", "starting_structure": "a calculated one from the Materials Project", "slab": {"atoms": 84, "thickness_A": 24.7, "surface_cell": {"a": 5.83, "b": 5.83, "gamma": 90.0}}}, "ground_state": {"method": "r²SCAN+U", "program": "dft", "energy_above_hull_meV_per_atom": 0, "magnetic_order": "antiferromagnetic"}, "notes_on_the_results": {"notes": ["The remaining notes are on the crystal's structure and ground state.", "Learned potentials relaxed some other structures of this formula and put them higher, and DFT didn't calculate them, so one may still be lower."]}, "run_times": {"this_property": ["The learned potential PET-OMat, first guess at the structure, which DFT may not use (28 atoms): 11 s on 4 vCPUs (AMD EPYC).", "The learned potential PET-OMat, screening and relaxations of candidate slabs, 5 runs: from 8 s (at most 96 atoms) to 6.6 min (at most 189 atoms, 4 faces) on 16 vCPUs, summing to 16 min.", "r²SCAN+U single point, 11 runs (spin-polarised): from 37 s (28 atoms, 5×5×5 k-mesh) to 14 min (84 atoms, 16 k-points, cell with vacuum) on 16 vCPUs (AMD EPYC), summing to 64 min.", "r²SCAN+U single point, 3 runs (28 atoms, spin-polarised): from 49 s (48 k-points) to 85 s (40 k-points) on 4 vCPUs (AMD EPYC), summing to 3.5 min.", "r²SCAN+U single point, 6 runs (spin-polarised, cell with vacuum): from 6.3 min (140 atoms, 4 k-points) to 88 min (84 atoms, 100 k-points) on 32 vCPUs, summing to 4.5 h.", "r²SCAN+U relaxation in a fixed cell, 5 runs (spin-polarised, cell with vacuum): from 3.5 min (56 atoms, 9 k-points, 4 steps) to 37 min (84 atoms, 6 k-points, 8 steps) on 16 vCPUs, summing to 80 min.", "r²SCAN+U relaxation in a fixed cell, 3 runs (spin-polarised, cell with vacuum): from 22 min (140 atoms, 6 k-points, 4 steps) to 75 min (224 atoms, 4 k-points, 4 steps) on 32 vCPUs, summing to 2.1 h.", "r²SCAN+U single point with band energies, 3 runs (spin-polarised, cell with vacuum): from 11 min (84 atoms, 25 k-points, bands at 28 k-points) to 69 min (140 atoms, 8 k-points, bands at 22 k-points) on 32 vCPUs, summing to 92 min.", "r²SCAN+U single point with band energies (28 atoms, 32 k-points, bands at 1 k-point, spin-polarised): 40 s on 4 vCPUs (AMD EPYC).", "HSE06 single point, 3 runs (spin-polarised): from 4.2 min (28 atoms, 32 k-points) to 56 min (56 atoms, 9 k-points, cell with vacuum) on 16 vCPUs (AMD EPYC), summing to 96 min.", "HSE06 single point, 2 runs (spin-polarised, cell with vacuum): 72 min (84 atoms, 6 k-points) and 9.5 h (140 atoms, 4 k-points) on 32 vCPUs.", "r²SCAN+U single point, with its SCF unconverged (224 atoms, 4 k-points, spin-polarised, cell with vacuum): 89 min on 32 vCPUs (Intel Xeon).", "r²SCAN+U single point, out of memory, 2 runs (224 atoms, spin-polarised, cell with vacuum): 35 s (4 k-points) and 51 s (30 k-points) on 32 vCPUs.", "r²SCAN+U single point with band energies, out of memory (224 atoms, 4 k-points, bands at 14 k-points, spin-polarised, cell with vacuum): 34 min on 32 vCPUs (Intel Xeon).", "Together these used 738 vCPU-hours.", "These runs were for 5 cuts of its faces together."]}}